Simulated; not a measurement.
{"formula": "Rb6BaBr8", "space_group": "Fm-3m", "property": "electric field gradients and quadrupole couplings", "method": {"name": "r²SCAN+rVV10", "program": "dft", "known_error": "In our tests on 74 crystals, 83 quadrupole couplings of various elements lay typically 10% from the measured ones, and within 25% four times in five, though small ones can be far off."}, "notes": ["The gradients are for atoms at rest. Vzz is the tensor's principal value of largest size. A coupling is the size of eQVzz/h, for the isotope's tabulated quadrupole moment Q (Stone, IAEA, INDC(NDS)-0833, 2021). A site's number counts its element's sites in the structure's order.", "The remaining notes are on the crystal's structure and ground state.", "The gap of a halide in r²SCAN+rVV10 is typically 25 to 35% too narrow, by our tests."], "values": {"sites": {"Rb": {"Vzz_1e21_V_per_m2": 0.78, "asymmetry": 0.69, "isotope": "87Rb", "quadrupole_coupling_size_MHz": 2.51, "highest_NQR_line_MHz": 1.35}, "Ba": {"Vzz_1e21_V_per_m2": 0.0}, "Br1": {"Vzz_1e21_V_per_m2": 0.0}, "Br2": {"Vzz_1e21_V_per_m2": -0.43, "asymmetry": 0.0, "Vzz_axis": "along ⟨100⟩ (towards a neighbouring Ba)", "isotope": "79Br", "quadrupole_coupling_size_MHz": 3.18, "highest_NQR_line_MHz": 1.59}}}, "structure": {"cell": {"a": 13.718}, "sites": [["Rb", "24d", 0, 0.25, 0.25], ["Ba", "4a", 0, 0, 0], ["Br", "8c", 0.25, 0.25, 0.25], ["Br", "24e", 0.233, 0, 0]], "relaxed_in": "r²SCAN+rVV10", "starting_structure": "a calculated one from the Alexandria database"}, "ground_state": {"method": "r²SCAN+rVV10", "program": "dft", "energy_above_hull_meV_per_atom": 37, "magnetic_order": "none"}, "notes_on_the_results": {"notes": ["By Löwdin's projections, Br2's p orbital along the axis of Vzz holds 1.88 electrons, and the two across it 1.90 each on average. These counts move charge from anions to cations, so they compare only between sites with like neighbours, and to about 0.03 electron. In our tests an imbalance of under 0.2 electron followed the gradient poorly."]}, "run_times": {"this_property": ["r²SCAN+rVV10 single point with electric field gradients (15 atoms, 4×4×4 k-mesh): 44 s on 4 vCPUs (Intel Xeon).", "r²SCAN+rVV10 single point (15 atoms, 4×4×4 k-mesh): 49 s on 4 vCPUs (Intel Xeon).", "Together these used 6.2 vCPU-minutes."]}}